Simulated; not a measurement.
{"formula": "Zr3Co2Ge4", "space_group": "C2/m", "property": "electric field gradients and quadrupole couplings", "method": {"name": "r²SCAN", "program": "dft", "known_error": "In our tests on 74 crystals, none a known magnet or with a U, 83 quadrupole couplings lay typically 10% from the measured ones, but small ones can be far off, and in four salts with nearly degenerate d orbitals Fe's Mössbauer splittings were mostly 1.6 to 3 times too large."}, "notes": ["The gradients are for atoms at rest. Vzz is the tensor's principal value of largest size. A coupling is the size of eQVzz/h, for the isotope's tabulated quadrupole moment Q (Stone, IAEA, INDC(NDS)-0833, 2021). A site's number counts its element's sites in the structure's order.", "The gradients are those of the magnetic state, whose order, uneven filling of the orbitals or slight distortion can give a site a gradient or an asymmetry that the structure's symmetry forbids. Where it makes a site's atoms differ, the largest is given. An NQR line leaves out the hyperfine field of that order, which would split it.", "The remaining notes are on the crystal's structure and ground state.", "r²SCAN puts the magnetic metals Cr, Fe and Co too low in energy beside many of their compounds, so one that has been made can seem unstable, most of all where that element is among its competing phases.", "r²SCAN can give a metal moments that are too large, or that the real one lacks, and can choose the wrong order."], "values": {"sites": {"Zr1": {"Vzz_1e21_V_per_m2": -2.17, "asymmetry": 0.63, "isotope": "91Zr", "quadrupole_coupling_size_MHz": 9.23, "highest_NQR_line_MHz": 2.6}, "Zr2": {"Vzz_1e21_V_per_m2": 2.77, "asymmetry": 0.78, "isotope": "91Zr", "quadrupole_coupling_size_MHz": 11.8, "highest_NQR_line_MHz": 3.23}, "Co": {"Vzz_1e21_V_per_m2": 4.27, "asymmetry": 0.73, "Vzz_axis": "at 39° to its shortest bond (to Ge)", "isotope": "59Co", "quadrupole_coupling_size_MHz": 43.4, "highest_NQR_line_MHz": 8.77}, "Ge1": {"Vzz_1e21_V_per_m2": 9.55, "asymmetry": 0.67, "isotope": "73Ge", "quadrupole_coupling_size_MHz": 45.3, "highest_NQR_line_MHz": 7.26}, "Ge2": {"Vzz_1e21_V_per_m2": -11.6, "asymmetry": 0.0, "isotope": "73Ge", "quadrupole_coupling_size_MHz": 54.7, "highest_NQR_line_MHz": 9.12}}}, "structure": {"cell": {"a": 10.056, "b": 4.04, "c": 7.705, "beta": 109.2}, "sites": [["Zr", "2a", 0, 0, 0], ["Zr", "4i", 0.3695, 0, 0.309], ["Co", "4i", 0.3123, 0, 0.6342], ["Ge", "4i", 0.0849, 0, 0.3959], ["Ge", "4i", 0.2943, 0, 0.9258]], "relaxed_in": "r²SCAN", "starting_structure": "a calculated one from the Alexandria database"}, "ground_state": {"method": "r²SCAN", "program": "dft", "energy_above_hull_meV_per_atom": 30, "magnetic_order": "antiferromagnetic"}, "notes_on_the_results": {"notes": ["By Löwdin's projections, Co's d orbitals hold 7.95 electrons, and dxy + dx²−y² − (dxz + dyz)/2 − dz² is +0.09, with z along the axis of Vzz. These counts move charge from anions to cations, so they compare only between sites with like neighbours, and to about 0.03 electron. A positive imbalance makes Vzz more positive, but uneven p orbitals, which aren't counted, often outweigh it.", "At Zr1, Zr2, Ge1 and Ge2, a coarser mesh of k-points may change the gradient by up to a quarter, or by 0.04 × 10²¹ V/m² where it is small."]}, "run_times": {"this_property": ["r²SCAN single point with electric field gradients, 2 runs (18 atoms, spin-polarised): 1.9 min (630 k-points) and 2.5 min (288 k-points) on 16 vCPUs.", "r²SCAN single point (18 atoms, 288 k-points, spin-polarised): 4.5 min on 16 vCPUs (Intel Xeon).", "Together these used 2.3 vCPU-hours."]}}